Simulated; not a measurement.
{"formula": "NbNi5Zn4", "space_group": "P4/mmm", "property": "relaxed structure and formation energy", "method": {"name": "r²SCAN", "program": "dft", "known_error": "On alloys and other crystals with few anions or none in our tests, it missed measured formation enthalpies by 0.05 eV per atom and volumes by 1.5% on average. Its competing phases and elements may have used any of our builds. Put on one zero, their energies agreed within 0.13 meV per atom in nine of ten, but about one magnetic run in fifty ended in another state."}, "notes": ["A learned potential took the relaxation's first steps, and DFT finished it. No distortion of lower symmetry was looked for, except any that an order of spins or orbitals brings, so the crystal may be unstable against one.", "The hull is built from a list of measured and predicted phases of these elements, in the same method. Most of those were relaxed by a learned potential and then loosely by DFT, which in a few left the potential's cell as it was.", "In our tests the cohesive energies of 22 transition metals missed by 0.4 eV per atom on average, and a compound carries its elements' errors in proportion.", "The states at the Fermi level are averaged over about 0.1 eV.", "A label such as Ni1 counts that element's sites, in the structure's order.", "The formation energy is relative to bcc Nb, ferromagnetic fcc Ni and hcp Zn.", "Our list of phases has no other structure of this formula, so none was compared."], "structure": {"cell": {"a": 2.723, "c": 16.267}, "sites": [["Nb", "1a", 0, 0, 0], ["Ni", "1d", 0.5, 0.5, 0.5], ["Ni", "2h", 0.5, 0.5, 0.1152], ["Ni", "2h", 0.5, 0.5, 0.3074], ["Zn", "2g", 0, 0, 0.2115], ["Zn", "2g", 0, 0, 0.4039]], "relaxed_in": "r²SCAN", "before_relaxation": {"source": "a calculated one from the Alexandria database", "space_group": "P4/mmm", "cell": {"a": 2.771, "c": 16.358}, "sites": [["Nb", "1a", 0, 0, 0], ["Ni", "1d", 0.5, 0.5, 0.5], ["Ni", "2h", 0.5, 0.5, 0.1145], ["Ni", "2h", 0.5, 0.5, 0.3072], ["Zn", "2g", 0, 0, 0.2108], ["Zn", "2g", 0, 0, 0.4038]]}}, "values": {"formation_energy_eV_per_atom": -0.237, "energy_above_hull_meV_per_atom": 22, "cohesive_energy_eV_per_atom": 3.79, "band_gap_eV": 0.0, "states_at_fermi_level_per_eV_per_atom": 0.43, "unenhanced_sommerfeld_coefficient_mJ_per_K2_per_mol_of_atoms": 1.0, "density_g_per_cm3": 8.92, "volume_Å3_per_atom": 12.06, "magnetic_order": "none", "dimensions_of_bonding": 3, "is_polar": false, "nearest_neighbours_Å": {"Ni–Zn": 2.48, "Nb–Ni": 2.69}, "neighbours": {"Nb": "8 Ni at 2.69 Å and 4 Nb at 2.72 Å [cuboctahedron]", "Ni1": "8 Zn at 2.48 Å and 4 Ni at 2.72 Å [cuboctahedron]", "Ni2": "4 Zn at 2.48 Å, 4 Nb at 2.69 Å and 4 Ni at 2.72 Å", "Ni3": "8 Zn at 2.48 Å and 4 Ni at 2.72 Å", "Zn1": "8 Ni at 2.48 Å and 4 Zn at 2.72 Å", "Zn2": "8 Ni at 2.48 Å and 4 Zn at 2.72 Å"}, "shortest_distances_of_other_pairs_Å": {"Nb–Zn": 3.44}, "lowest_mixture_of_other_formulas": [{"formula": "NbNi5Zn2", "space_group": "I4/mmm", "share_of_atoms": 0.48, "formation_energy_eV_per_atom": -0.269, "structure_is_from": "Alexandria"}, {"formula": "NiZn", "space_group": "P4/mmm", "share_of_atoms": 0.4, "formation_energy_eV_per_atom": -0.254, "structure_is_from": "the Materials Project"}, {"formula": "NbZn2", "space_group": "P6_3/mmc", "share_of_atoms": 0.12, "formation_energy_eV_per_atom": -0.232, "structure_is_from": "the Materials Project"}], "energy_above_that_mixture_meV_per_atom": 22}, "notes_on_the_results": {"notes": ["No lower state came from starting with parallel or opposed spins."]}, "run_times": {"relaxation_and_ground_state": ["The learned potential PET-OMat, first guess at the structure, which DFT may not use (10 atoms): 10 s on 4 vCPUs (AMD EPYC).", "r²SCAN single point, 9 runs (10 atoms): from 11 s (324 k-points, light settings) to 29 s (324 k-points, spin-polarised, light settings) on 4 vCPUs (AMD EPYC), summing to 2.7 min.", "r²SCAN single point, 4 runs (20 atoms, spin-polarised, light settings): from 15 s (162 k-points) to 18 s (200 k-points) on 16 vCPUs (AMD EPYC), summing to 66 s.", "r²SCAN relaxation (10 atoms, 392 k-points, 5 steps): 6 s on 16 vCPUs (AMD EPYC).", "r²SCAN single point with band energies (10 atoms, 392 k-points, bands at 198 k-points): 12 s on 16 vCPUs (AMD EPYC).", "Together these used 34 vCPU-minutes."]}}